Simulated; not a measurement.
{"formula": "YbPd2Si", "space_group": "Pnma", "property": "Bader charges", "method": {"name": "r²SCAN, with Bader's analysis of the density", "program": "our DFT code", "known_error": "In our tests on over 100 crystals, our DFT code's and VASP's mean charges of an element differed by 0.01 e in the median, and by about 0.3 e at most, in perchlorates, where our DFT code's match a calculation with all the electrons."}, "notes": ["A Bader charge is not an oxidation state: in a salt it's usually smaller, and in an alloy it also counts how the atoms share the space.", "Our own script averages the atoms' charges, and gives any maximum of the density on a bond between two like atoms of a non-metal or metalloid to those atoms.", "Electrons between the atoms, as in an electride, count as an atom's unless the density has a maximum there.", "The values leave out spin–orbit coupling.", "The remaining notes are on the crystal's structure and ground state.", "r²SCAN binds trivalent Yb too weakly, by about 0.6 eV for each Yb atom beyond its usual error, and divalent YbCl₂ by 0.4, in our tests against measurement. It also puts Yb's filled 4f levels too high, which narrows the gap of a compound of divalent Yb or closes it."], "caution": "The crystal's structure or ground state is in some doubt; see the notes after the results.", "values": {"mean_charges_e": {"Yb": 1.5, "Pd": -0.8, "Si": 0.11}, "mean_basin_volumes_Å3": {"Yb": 15.1, "Pd": 19.9, "Si": 14.5}}, "structure": {"cell": {"a": 7.347, "b": 6.922, "c": 5.464}, "sites": [["Yb", "4c", 0.0255, 0.25, 0.1334], ["Pd", "8d", 0.1728, 0.0529, 0.5996], ["Si", "4c", 0.3758, 0.25, 0.8655]], "relaxed_in": "r²SCAN", "starting_structure": "a measured one from the Crystallography Open Database"}, "ground_state": {"method": "r²SCAN", "program": "our DFT code", "energy_above_hull_meV_per_atom": 0, "magnetic_order": "ferromagnetic", "kind_of_order_is_decided_in_this_method": false}, "notes_on_the_results": {"notes": ["The remaining notes are on the crystal's structure and ground state.", "The magnetic order is undecided, since the lowest states are too close to rank with confidence. DFT often gives a metal weak moments that the real one lacks, so this one's may not be real.", "Spin–orbit coupling takes the ground state's density of states at the Fermi level from 1.39 to 1.71 per eV per atom. So large a change may come from a sharp peak, and is then unreliable.", "Spin–orbit coupling takes the ground state's largest spin moment from 0.37 to 0.24 μB."]}, "run_times": {"this_property": ["Our DFT code, r²SCAN single point with Bader charges (16 atoms, 336 k-points, spin-polarised): 3.5 min on 16 vCPUs (AMD EPYC)."]}}